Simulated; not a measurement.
{"formula": "Na5TiCl8", "space_group": "Cmmm", "property": "Bader charges", "method": {"name": "r²SCAN+U+rVV10 (U = 1.4 eV on Ti), with Bader's analysis of the density", "program": "our DFT code", "known_error": "In our tests on over 100 crystals, our DFT code's and VASP's mean charges of an element differed by 0.01 e in the median, and by about 0.3 e at most, in perchlorates, where our DFT code's match a calculation with all the electrons."}, "notes": ["Sites are numbered by element in the order of the structure's list, and are given only where an element's atoms differ by 0.05 e or more.", "A Bader charge is not an oxidation state: in a salt it's usually smaller, and in an alloy it also counts how the atoms share the space.", "Our own script averages the atoms' charges, and gives any maximum of the density on a bond between two like atoms of a non-metal or metalloid to those atoms.", "The remaining notes are on the crystal's structure and ground state.", "In our tests on five chlorides and bromides, the gap in r²SCAN with a U was up to 1.5 eV too narrow.", "r²SCAN+U+rVV10 can choose the wrong magnetic order, or give one to a crystal that really has none.", "A U can give moments to a compound with one d electron that really has none, as it does the metal SrVO₃, and VO₂, whose ions really pair."], "caution": "The crystal's structure or ground state is in some doubt; see the notes after the results.", "values": {"mean_charges_e": {"Na": 0.88, "Ti": 1.93, "Cl": -0.79}, "charges_of_unlike_sites_e": {"Cl1": -0.87, "Cl2": -0.79, "Cl3": -0.76}, "mean_basin_volumes_Å3": {"Na": 9.0, "Ti": 9.5, "Cl": 34.1}}, "structure": {"cell": {"a": 7.755, "b": 11.046, "c": 7.837}, "sites": [["Na", "2a", 0, 0, 0], ["Na", "8m", 0.25, 0.25, 0.2423], ["Ti", "2d", 0, 0, 0.5], ["Cl", "4i", 0, 0.2459, 0], ["Cl", "4j", 0, 0.2251, 0.5], ["Cl", "8o", 0.2242, 0, 0.2824]], "relaxed_in": "r²SCAN+U+rVV10 (U = 1.4 eV on Ti)", "starting_structure": "a calculated one, made by putting other elements into a structure from the Materials Project or the Crystallography Open Database and relaxing it with the learned potential PET-OMat"}, "ground_state": {"method": "r²SCAN+U+rVV10", "program": "our DFT code", "energy_above_hull_meV_per_atom": 5, "magnetic_order": "ferromagnetic", "kind_of_order_is_decided_in_this_method": false}, "notes_on_the_results": {"notes": ["The basins leave out 2% of the cell, where the density is under 0.001 electrons per bohr³.", "The remaining notes are on the crystal's structure and ground state.", "The magnetic order is undecided, since the lowest states are too close to rank with confidence.", "The gap depends on the order: in r²SCAN+U+rVV10 and on the same k-points, another state, with opposed spins and no net moment, has a gap that is 0.13 eV wider."]}, "run_times": {"this_property": ["Our DFT code, r²SCAN+U+rVV10 single point with Bader charges (14 atoms, 144 k-points, spin-polarised): 34 s on 16 vCPUs (Intel Xeon)."]}}